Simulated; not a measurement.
{"formula": "ThNi2B2C", "space_group": "I4/mmm", "property": "surface energy and work function", "of": {"face": "(0 0 1)", "terminations": ["B, with 2 Ni at 1.01 Å beneath it as cut", "ThC, with B at 1.51 Å beneath it as cut"]}, "method": {"name": "r²SCAN on a slab", "program": "dft", "known_error": "In our r²SCAN tests, work functions were 0.2 eV too low on average and up to 0.7 (37 faces of 16 crystals), and five elements' mean surface energies within 21% of measurement; compounds' are untested."}, "notes": ["The slab has no spin, so any moment that Ni would take up at the face is left out.", "The surface stress is rough: in our test on one face of a metal, it went from 0.8 to 1.9 N/m with the mesh and the thickness.", "The cut breaks 29.4 Th–Ni (3.12 Å) and 7.3 B–C (1.51 Å) bonds per nm², besides 36.7 Th–B (3.01 to 3.53 Å) contacts, for the two new faces together.", "The slab's two sides differ, so its energy and stress are their means, and any pair of numbers is in the order of the terminations.", "The slab is bare and stoichiometric. A learned potential (PET-OMat) chose its cut and starting positions, from which r²SCAN relaxed it, with its middle held. A reconstruction may have been missed, and no other thickness was tried.", "The values leave out spin–orbit coupling."], "structure": {"cell": {"a": 3.69, "c": 10.083}, "sites": [["Th", "2a", 0, 0, 0], ["Ni", "4d", 0, 0.5, 0.25], ["B", "4e", 0, 0, 0.3504], ["C", "2b", 0, 0, 0.5]], "relaxed_in": "r²SCAN", "starting_structure": "a calculated one from the Materials Project", "slab": {"atoms": 18, "thickness_A": 15.1, "surface_cell": {"a": 3.69, "b": 3.69, "gamma": 90.0}}}, "values": {"mean_surface_energy_J_per_m2": 1.89, "work_function_eV": [5.5, 2.95], "mean_tensile_surface_stress_averaged_over_directions_N_per_m": 1.4, "outer_atoms_move_out_from_slab_middle_A": [{"B": -0.45}, {"Th": -0.1, "C": 0.12}]}, "ground_state": {"method": "r²SCAN", "program": "dft", "energy_above_hull_meV_per_atom": 0, "magnetic_order": "none"}, "run_times": {"this_property": ["The learned potential PET-OMat, first guess at the structure, which DFT may not use (6 atoms): 9 s on 4 vCPUs (AMD EPYC).", "The learned potential PET-OMat, screening and relaxations of candidate slabs, 3 runs (at most 112 atoms): from 39 s (1 face) to 3.9 min (12 faces) on 16 vCPUs (AMD EPYC), summing to 5.5 min.", "r²SCAN relaxation in a fixed cell, 4 runs (cell with vacuum): from 22 s (18 atoms, 100 k-points, 5 steps) to 2.1 min (60 atoms, 35 k-points, 6 steps) on 16 vCPUs (AMD EPYC), summing to 4.0 min.", "r²SCAN single point, 5 runs: from 11 s (18 atoms, 225 k-points, cell with vacuum) to 2.6 min (60 atoms, 80 k-points, cell with vacuum) on 16 vCPUs (AMD EPYC), summing to 5.5 min.", "r²SCAN single point, 3 runs (6 atoms): from 40 s (2,925 k-points) to 75 s (3,080 k-points) on 4 vCPUs (AMD EPYC), summing to 2.9 min.", "Together these used 4.2 vCPU-hours.", "These runs were for 4 cuts of its faces together."]}}